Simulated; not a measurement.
{"film": "amorphous In–Ga–Zn oxide (In:Ga:Zn = 3:2:1)", "defect": "an oxygen vacancy", "method": "Plane-wave PAW DFT in VASP 6.6.1, with the potentials In_d, Ga_d_GW, Zn, O and H, at 450 eV, in a periodic amorphous cell of about 72 metal atoms, made self-consistent at the one k-point (¼, ¼, ¼). Each run begins with a rough one in PBEsol, which in a charged cell gives a BRMIX warning, as it starts from neutral atoms. Every run is a single point at a structure that r²SCAN relaxed in our DFT code, in a cell that a learned potential had quenched. A defect's structure is a minimum from a search about one site. It needn't be the lowest there, nor its charge the stable one. The cell has one defect for about 100 O, and a uniform background cancels any charge. Its O are matched to the perfect film's by the least movement, which also names any vacant site, and a distance from the defect is from the nearest of that site and its H. r²SCAN and LAK are meta-GGAs, and HSE06 is a screened hybrid. A quadrupole coupling, as NMR sees it, is C_Q = eQV_zz/h, where V_zz is the largest principal value in size of the electric field gradient at the nucleus, with the atoms at rest and no spin. η is that tensor's asymmetry, from 0 to 1, and near 1 the sign of C_Q means little. Q is 2.85783 for ²H, −25.58 for ¹⁷O, 772 for ¹¹⁵In, 107 for ⁷¹Ga and 122 for ⁶⁷Zn, in mb (Pyykkö, Mol. Phys. 116, 1328, 2018), the last good to 8%. The cores are frozen, so their polarisation is left out. The atoms described are any H, any hydroxyl's O, the nearest metal to any H on metal and, where electrons are trapped, the nearby metal or pair of metals whose spheres gain most s electrons in r²SCAN. Beside an H, those must also match the metals that hold the electrons in our DFT code. If that leaves no O or no metal, the most changed one is added, which is that within 4 Å whose 1s level the defect moves most, up or down. In, Ga and Zn count as bonded to O within 2.65, 2.35 and 2.5 Å, and to H within 2.45, 2.2 and 2.25, and H to O within 1.3.", "film's_making": "The film is modelled by 8 cubic, periodic and stoichiometric cells of 174 atoms, with no surface and no hydrogen of their own. A learned potential cooled each from a melt, at 10 K/ps from 1,900 to 700 K, at no pressure. r²SCAN relaxed the cells to zero pressure, though a cube keeps a shear stress of about 1 GPa, and aged them: it put a vacancy (neutral, and +2) or a proton at each O, or a hydride beside each metal atom, relaxed, undid that and relaxed again, and kept any form that was over 0.04 eV lower with no O–O or metal–metal bond. A wider search can still find lower ones. A sputtered or ALD film isn't made so, and its structure may differ.", "known_errors": "Against PySCF's r²SCAN with all electrons in 11 small molecules, the gradients at In, Ga and Zn were on average 10 to 12% too small with the usual potentials, and 2 to 4% with semicore ones, which free the next s and p shells. With either they were about 4% too small at O, and 3% too large at H. In four cells of amorphous InGaZnO₄, semicore potentials raised In's by 10%, Ga's by 9% and Zn's by 4%. No value here is corrected for that. In five defects' cells with the usual potentials, a cutoff of 600 eV or four k-points moved an element's in r²SCAN by under 1% on average. No larger cell was tried, and no second code has repeated a film.", "lab_check": "Against seven measured couplings of Zn, Ga and O in crystalline oxides and hydroxides, r²SCAN's median miss was 20%, which misses our bar of 15%, LAK's 20% and HSE06's 18%. r²SCAN's were 20 to 26% too small at three Ga, 43% at the one Zn, and up to 17% too large at three O. With semicore potentials, which we tried afterwards, its median miss was 18%. We found none at In or H, or in a film.", "series": "Quadrupole couplings: oxygen vacancies in amorphous In–Ga–Zn oxide (In:Ga:Zn = 3:2:1)", "cell": {"name": "cell 8, site 126", "atoms_with_no_defect": "In36 Ga24 Zn12 O102", "side_Å": 13.08, "film's_density_g/cm³": 6.15}, "charge": "+2", "metals_about_the_vacant_site_in_the_perfect_film": "InGa2", "atoms_within_4_Å_of_the_defect_or_described_below,_by_their_numbers_in_this_cell,_xyz_in_Å": "the vacant site: 0.00 0.00 0.00; O 147: -0.45 -1.10 1.79; In 15: 1.20 -1.74 0.64; Ga 50: -1.60 0.39 1.75; O 135: -1.88 1.88 0.73; O 151: 2.65 -1.18 -0.78; O 131: 0.85 2.06 2.17; O 75: -1.18 -0.04 -2.93; O 74: 2.20 -0.60 2.20; O 171: 2.63 1.78 -0.01; Ga 36: 2.41 1.23 1.69; O 93: -3.20 -0.40 1.26; O 80: 1.70 0.49 -3.12; O 97: 0.97 -3.46 -0.67; O 99: -1.32 -2.73 -2.17; In 19: 3.21 0.78 -1.73; Ga 56: 0.07 1.08 -3.60; O 170: -1.26 0.83 3.52; In 27: 0.68 -0.72 3.71; In 11: -3.72 1.31 -0.17", "nuclei": [{"nucleus": "¹⁷O of atom 135", "is": "the most changed O within 4 Å", "neighbours_(and_how_many_O_each_metal_has)": "Ga at 1.82 Å (4 O), In at 2.11 Å (5 O), In at 2.12 Å (6 O)", "from_the_defect_Å": 2.75, "in_the_perfect_film": "Ga at 1.88 Å (5 O), In at 2.08 Å (5 O), In at 2.10 Å (6 O)", "moved_from_there_Å": 0.1, "in_the_perfect_film_in_r²SCAN": {"C_Q_MHz": 3.77, "η": 0.56}, "C_Q_MHz": {"r²SCAN": -3.42, "LAK": -3.24, "HSE06": -3.53}, "η": {"r²SCAN": 0.94, "LAK": 0.86, "HSE06": 0.97}}, {"nucleus": "⁷¹Ga of atom 56", "is": "the most changed metal within 4 Å", "neighbours": "O at 1.80, 1.81, 1.82 and 1.84 Å; nearest metal Zn at 3.01 Å", "from_the_defect_Å": 3.75, "in_the_perfect_film": "O at 1.83, 1.84, 1.86 and 1.95 Å; nearest metal Zn at 2.87 Å", "moved_from_there_Å": 1.91, "in_the_perfect_film_in_r²SCAN": {"C_Q_MHz": 23.9, "η": 0.71}, "C_Q_MHz": {"r²SCAN": -10.4, "LAK": -10.3, "HSE06": -10.7}, "η": {"r²SCAN": 0.75, "LAK": 0.74, "HSE06": 0.73}}], "other_atoms_within_4_Å": {"columns": "the atom (and its neighbours), its distance from the defect in Å, C_Q in MHz in the perfect film in r²SCAN, the same here in r²SCAN, LAK and HSE06, and η here in r²SCAN", "rows": ["O 147 (In2Ga, was In2Ga2) 2.15 3.31 3.56 3.38 3.71 0.18", "In 15 (5 O, was 6 O) 2.21 136 332 325 351 0.63", "Ga 50 (4 O, was 5 O) 2.40 3.2 22.5 22.4 23.4 0.69", "O 151 (In2Ga2) 3.00 -2.58 -3.67 -3.46 -3.86 0.07", "O 131 (In2Ga) 3.11 4.15 3.50 3.18 3.69 0.88", "O 75 (InGa2) 3.16 5.43 3.79 3.45 3.92 0.45", "O 74 (In3Ga) 3.17 -1.63 1.47 1.41 1.49 0.75", "O 171 (In2Ga) 3.17 4.80 4.83 4.41 5.08 0.54", "Ga 36 (4 O) 3.19 20.7 21.5 21.6 22.3 0.52", "O 93 (InGa2) 3.47 5.34 5.29 4.87 5.54 0.39", "O 80 (InGa2, was InGa2Zn) 3.58 -2.71 5.35 4.88 5.60 0.27", "O 97 (In2Ga2) 3.65 3.07 2.85 2.66 2.96 0.42", "O 99 (InGa2) 3.73 6.14 5.81 5.39 6.02 0.15", "In 19 (6 O) 3.73 199 204 201 214 0.89", "O 170 (In2Ga2) 3.83 -3.09 3.17 2.89 3.31 0.20", "In 27 (6 O) 3.84 -133 -139 -136 -145 0.69", "In 11 (6 O) 3.94 -160 -149 -147 -155 0.80"]}, "run_times": ["r²SCAN ground state, with core levels and field gradients, in VASP, 2 runs (173 to 174 atoms): 581 to 703 s each on 16 vCPUs (Intel Xeon).", "LAK ground state, with core levels and field gradients, in VASP (173 atoms): 724 s on 16 vCPUs (AMD EPYC).", "HSE06 ground state, with core levels and field gradients, in VASP (173 atoms): 3,053 s on 16 vCPUs (Intel Xeon)."]}